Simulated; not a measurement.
{"formula": "Ba3CrSb2O9", "space_group": "P-3m1", "property": "relaxed structure and formation energy", "method": {"name": "r²SCAN+U (U = 1 eV on Cr)", "program": "dft", "known_error": "On oxides and halides with a U in our tests, it missed measured formation enthalpies by 0.03 eV per atom and volumes by 1% on average. Its competing phases and elements may have used any of our builds. Put on one zero, their energies agreed within 0.13 meV per atom in nine of ten, but about one magnetic run in fifty ended in another state."}, "notes": ["A learned potential took the relaxation's first steps, and DFT finished it. No distortion of lower symmetry was looked for, except any that an order of spins or orbitals brings, so the crystal may be unstable against one.", "The values with spin–orbit coupling rest on a further run, with no atom moved and the spins started along c. All the others leave it out.", "The hull is built from a list of measured and predicted phases of these elements, in the same method. Most of those were relaxed by a learned potential and then loosely by DFT, which in a few left the potential's cell as it was.", "The energies of the metals with a U, and of O₂, F₂ and Cl₂, each have a shift that is fitted to measured formation enthalpies.", "The states at the Fermi level are averaged over about 0.1 eV.", "A label such as Ba1 counts that element's sites, in the structure's order.", "The formation energy is relative to bcc Ba, Cr's fitted energy, rhombohedral Sb and O₂'s fitted energy.", "Our list of phases has no other structure of this formula, so none was compared.", "r²SCAN+U can choose the wrong magnetic order, or give one to a crystal that really has none."], "caution": "Some of these results are doubtful; see the notes after them.", "structure": {"cell": {"a": 5.797, "c": 7.109}, "sites": [["Ba", "1a", 0, 0, 0], ["Ba", "2d", "1/3", "2/3", 0.3382], ["Cr", "1b", 0, 0, 0.5], ["Sb", "2d", "1/3", "2/3", 0.8244], ["O", "3e", 0.5, 0, 0], ["O", "6i", 0.1673, 0.8327, 0.6679]], "relaxed_in": "r²SCAN+U (U = 1 eV on Cr)", "before_relaxation": {"source": "a calculated one from the Alexandria database", "space_group": "P-3m1", "cell": {"a": 5.872, "c": 7.201}, "sites": [["Ba", "1a", 0, 0, 0], ["Ba", "2d", "1/3", "2/3", 0.3377], ["Cr", "1b", 0, 0, 0.5], ["Sb", "2d", "1/3", "2/3", 0.8247], ["O", "3e", 0.5, 0, 0], ["O", "6i", 0.1675, 0.8325, 0.6684]]}}, "values": {"formation_energy_eV_per_atom": -2.46, "energy_above_hull_meV_per_atom": 40, "band_gap_eV": 0.0, "states_at_fermi_level_per_eV_per_atom": 0.08, "unenhanced_sommerfeld_coefficient_mJ_per_K2_per_mol_of_atoms": 0.18, "density_g_per_cm3": 6.83, "volume_Å3_per_atom": 13.79, "magnetic_order": "ferromagnetic", "kind_of_order_is_decided_in_this_method": true, "net_moment_μB_per_formula_unit": 3.57, "formation_energy_with_spin_orbit_eV_per_atom": -2.454, "band_gap_with_spin_orbit_eV": 0.0, "states_at_fermi_level_with_spin_orbit_per_eV_per_atom": 0.08, "dimensions_of_bonding": 3, "is_polar": false, "nearest_neighbours_Å": {"Sb–O": 2.0, "Cr–O": 2.06, "Ba–O": 2.88}, "neighbours": {"Ba1": "12 O at 2.90 Å [BaO₁₂ cuboctahedron]", "Ba2": "12 O (3 at 2.88, 6 at 2.90 and 3 at 2.93 Å) [BaO₁₂ cuboctahedron]", "Cr": "6 O at 2.06 Å [CrO₆ octahedron]", "Sb": "6 O (3 at 2.00 and 3 at 2.09 Å) [SbO₆ octahedron]", "O1": "2 Sb at 2.09 Å (180° apart) and 4 Ba (2 at 2.90 and 2 at 2.93 Å)", "O2": "1 Sb at 2.00 Å, 1 Cr at 2.06 Å (Sb–O–Cr 178°) and 4 Ba (1 at 2.88 and 3 at 2.90 Å)"}, "shortest_distances_of_other_pairs_Å": {"Ba–Sb": 3.46, "Ba–Cr": 3.54}, "lowest_mixture_of_other_formulas": [{"formula": "Ba2CrSbO6", "space_group": "Fm-3m", "share_of_atoms": 0.667, "formation_energy_eV_per_atom": -2.571, "structure_is_by_analogy": true}, {"formula": "Ba2Sb2O5", "space_group": "Pnma", "share_of_atoms": 0.15, "formation_energy_eV_per_atom": -2.358, "structure_is_from": "the Materials Project"}, {"formula": "BaSb2O6", "space_group": "P-31m", "share_of_atoms": 0.1, "formation_energy_eV_per_atom": -2.174, "structure_is_from": "the Materials Project"}, {"formula": "Ba4Sb2O9", "space_group": "P6_3/m", "share_of_atoms": 0.083, "formation_energy_eV_per_atom": -2.574, "structure_is_by_analogy": true}], "energy_above_that_mixture_meV_per_atom": 40}, "notes_on_the_results": {"notes": ["Through its 12 O, Ba1 shares faces with 6 Ba, 2 Cr and 6 Sb, and corners with 12 Ba. Through its 12 O, Ba2 shares faces with 6 Ba, 3 Cr and 5 Sb, and corners with 12 Ba. Through its 6 O, Cr shares faces with 8 Ba, and corners with 6 Sb. Through its 6 O, Sb shares faces with 8 Ba, and corners with 3 Cr and 3 Sb (Sb–O–Sb 180°).", "Occupations of the d shells' natural orbitals, out of 1 for each spin, with U = 1 eV on Cr: Cr, majority 0.98 × 3, 0.37 × 2 and minority 0.18 × 2, 0.09 × 3.", "The electrons with a U may settle in several states, and this is the lowest that a search found in this cell.", "Its Fermi level lies about 1.4 eV above a gap of about 0.4 eV, with 1 electron between them for every 15 atoms.", "The crystal comes out as a metal with its U, which suits insulators: a U favours moments, and an order of charges or orbitals that would open a gap can be missed."]}, "run_times": {"relaxation_and_ground_state": ["The learned potential PET-OMat, first guess at the structure, which DFT may not use (15 atoms): 11 s on 4 vCPUs (AMD EPYC).", "r²SCAN+U single point, 14 runs (15 atoms, spin-polarised): from 11 s (36 k-points, light settings) to 30 s (4×4×4 k-mesh) on 4 vCPUs (AMD EPYC), summing to 4.3 min.", "r²SCAN+U single point, 8 runs (spin-polarised): from 9 s (30 atoms, 50 k-points, light settings) to 58 s (60 atoms, 144 k-points) on 16 vCPUs (AMD EPYC), summing to 3.2 min.", "r²SCAN+U search for the lowest filling of the orbitals, 2 runs (15 atoms, 18 k-points, spin-polarised, light settings): 9 to 11 s each on 4 vCPUs (AMD EPYC).", "r²SCAN+U relaxation, 2 runs (spin-polarised): 18 s (15 atoms, 243 k-points, 4 steps) and 23 s (30 atoms, 144 k-points, 3 steps) on 16 vCPUs (AMD EPYC).", "r²SCAN+U single point (15 atoms, 100 k-points, light settings): 12 s on 4 vCPUs (AMD EPYC).", "r²SCAN+U single point with band energies (15 atoms, 576 k-points, bands at 131 k-points, spin-polarised): 36 s on 16 vCPUs (AMD EPYC).", "r²SCAN+U single point with density of states (15 atoms, 100 k-points, 800-point k-mesh for the density of states, spin-polarised): 29 s on 16 vCPUs (AMD EPYC).", "r²SCAN+U+SOC single point with density of states (15 atoms, 100 k-points, 800-point k-mesh for the density of states): 30 s on 16 vCPUs (AMD EPYC).", "Together these used 1.8 vCPU-hours."]}}